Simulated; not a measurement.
{"formula": "K3Au3Cl8", "space_group": "C2/c", "property": "Mössbauer parameters", "of": {"nucleus": "197Au"}, "method": {"name": "r²SCAN+rVV10", "program": "dft", "known_error": "Those of linear gold(I) were 11 to 38% too small, and those of square-planar gold(III) up to 1.9 mm/s off, most of all where the measured one is near zero."}, "notes": ["Spin–orbit coupling is left out, which can move the gradients at and beside Au. In our tests it moved some heavy elements' by next to nothing, and Bi's in Bi₂Se₃ by over half.", "Where the asymmetry is near 1, the signs and Vzz's axis say little."], "caution": "The crystal's structure or ground state is in some doubt; see the notes after the results.", "structure": {"cell": {"a": 11.429, "b": 7.386, "c": 17.683, "beta": 99.15}, "sites": [["K", "4e", 0, 0.0307, 0.25], ["K", "8f", 0.1825, 0.4889, 0.0789], ["Au", "4a", 0, 0, 0], ["Au", "8f", 0.1078, 0.489, 0.8048], ["Cl", "8f", 0.0222, 0.2753, 0.8735], ["Cl", "8f", 0.07, 0.2279, 0.4263], ["Cl", "8f", 0.1915, 0.0419, 0.0684], ["Cl", "8f", 0.2099, 0.3029, 0.2432]], "relaxed_in": "r²SCAN+rVV10", "starting_structure": "a guess, made by putting other elements into another crystal's structure, and relaxing or resizing it with learned potentials"}, "values": {"sites": {"Au1": {"isomer_shift_mm_per_s": null, "quadrupole_splitting_mm_per_s": -0.31, "Vzz_1e21_V_per_m2": -2.56, "asymmetry": 0.95, "Vzz_axis": "at 28° to its shortest bond (to Cl)"}, "Au2": {"isomer_shift_mm_per_s": null, "quadrupole_splitting_mm_per_s": -3.46, "Vzz_1e21_V_per_m2": -32.5, "asymmetry": 0.19, "Vzz_axis": "towards a neighbouring Cl"}}}, "ground_state": {"method": "r²SCAN+rVV10", "program": "dft", "energy_above_hull_meV_per_atom": 9, "magnetic_order": "none"}, "notes_on_the_results": {"notes": ["The parameters are for atoms at rest. Velocities are for the γ ray of 77.3 keV. The splitting has the sign of eQVzz, for the ground level's tabulated quadrupole moment Q of +547 mb (Stone, IAEA, INDC(NDS)-0833, 2021). A site's number counts its element's sites in the structure's order.", "At Au1 the isomer shift comes out as −0.45 mm/s.", "At Au2 the isomer shift comes out as −0.24 mm/s.", "By Löwdin's projections in the DFT code, Au1's d orbitals hold 9.33 electrons, and dxy + dx²−y² − (dxz + dyz)/2 − dz² is +0.09, with z along the axis of Vzz; Au2's d orbitals hold 9.63 electrons, and dxy + dx²−y² − (dxz + dyz)/2 − dz² is +0.26, with z along the axis of Vzz. These counts move charge from anions to cations, so they compare only between sites with like neighbours, and to about 0.03 electron. A positive imbalance makes Vzz more positive, but uneven p orbitals, which aren't counted, often outweigh it.", "The isomer shift is against a source in Pt, from the density at the nucleus by a straight line that is fitted to the measured shifts of 12 sites. It misses those by nearly a fifth of their range, so the shift isn't given as a value.", "The remaining notes are on the crystal's structure and ground state.", "The ground state's band edges weren't searched for again with spin–orbit coupling, so its gap with that may be too wide.", "In r²SCAN+rVV10, a gap as narrow as this crystal's is often half the real one, or less."]}, "run_times": {"this_property": ["r²SCAN+rVV10 single point with electric field gradients (28 atoms, 64 k-points): 1.9 min on 4 vCPUs (Intel Xeon).", "r²SCAN+rVV10 single point (28 atoms, 64 k-points): 24 s on 16 vCPUs (AMD EPYC).", "Together these used 14 vCPU-minutes."]}}